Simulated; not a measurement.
{"formula": "ScMnSi", "space_group": "P-62m", "property": "orbital make-up of the electronic states", "method": {"name": "r²SCAN, with Löwdin's projections of the states", "program": "our DFT code", "known_error": "In our tests on 61 crystals, our DFT code and VASP agreed within 0.05 eV on a centre and 1 point on a share nine times in ten, but another choice of orbitals often changes a share by 10 to 60% of itself, and typically moves a centre by 0.1 eV, or by 0.3 for an early metal's d and 0.7 for a metal's p."}, "notes": ["Our DFT code projects the states on free atoms' orbitals, made orthogonal by Löwdin's method, and our own script averages over energy, so counts and shares are approximate.", "A shell's centre is the mean energy of the middle 80% of its filled states, over all its element's atoms, and its marks are the means around their 10% and 90% points. Its count includes its share of the bonds, so a formally empty shell has one too.", "Energies are from the Fermi level, and states are counted down to −12 eV, or −17 for Sc 3d and Si 3p. A shell may have gaps between its marks, so its centre is a mean and needn't be a level. Weight in a distant band can pull a mark far out, and the centre too.", "Densities of states are of both spins, and are converged to about 5%, except beside narrow peaks and in dips. Those at the Fermi level are averaged over about 0.1 eV, so beside a steep edge they take in its tail.", "The rest of the states lies in shells that aren't named, such as most elements' outer s, or in no orbital, as between the atoms. Most metals' empty p shells aren't projected on, so their neighbours' counts and shares take in part of that weight.", "The d shell of Sc is wide enough to take in part of the neighbours' states, so its weight in the filled states and at the Fermi level can be too high.", "The remaining notes are on the crystal's structure and ground state.", "A real form can lie above another if it is made at high pressure or temperature. DFT can also misrank two forms, as r²SCAN puts rutile above anatase, and hcp Co above bcc.", "r²SCAN can give a metal moments that are too large, or that the real one lacks, and can choose the wrong order.", "r²SCAN's large moments on Mn made several metals' volumes over 5% too large in our tests."], "caution": "The crystal's structure or ground state is in some doubt; see the notes after the results.", "values": {"filled_shells": {"Sc 3d": {"electrons_per_atom": 1.9, "centre_eV": -2.12, "lower_mark_eV": -6.0, "upper_mark_eV": -0.4}, "Mn 3d": {"electrons_per_atom": 5.7, "centre_eV": -2.94, "lower_mark_eV": -4.4, "upper_mark_eV": -1.0}, "Si 3p": {"electrons_per_atom": 3.5, "centre_eV": -3.03, "lower_mark_eV": -5.0, "upper_mark_eV": -1.3}}, "states_at_the_fermi_level_per_eV_per_atom": 0.56, "mean_states_per_eV_per_atom_in_ranges_from_the_fermi_level": {"−1.5 to 0 eV": 0.52, "−0.3 to 0 eV": 0.47, "0 to 0.3 eV": 0.81, "0 to 1.5 eV": 0.78}, "shares_at_the_fermi_level_percent": {"Mn 3d": 42, "Sc 3d": 41, "Si 3p": 6, "the rest": 11}, "states_at_the_fermi_level_per_eV_per_atom_of_its_element": {"Sc 3d": 0.69, "Mn 3d": 0.7, "Si 3p": 0.1}}, "structure": {"cell": {"a": 6.592, "c": 3.936}, "sites": [["Sc", "3f", 0.4218, 0, 0], ["Mn", "3g", 0.7608, 0, 0.5], ["Si", "1a", 0, 0, 0], ["Si", "2d", "1/3", "2/3", 0.5]], "relaxed_in": "r²SCAN", "starting_structure": "a calculated one from the Materials Project"}, "ground_state": {"method": "r²SCAN", "program": "our DFT code", "energy_above_hull_meV_per_atom": 8, "magnetic_order": "antiferromagnetic"}, "notes_on_the_results": {"notes": ["Within 1.5 eV of the Fermi level the density of states, per eV and atom and averaged over about 0.1 eV, is highest (0.98) at +1.45 eV. Within 1.5 eV of the Fermi level it is lowest (0.34) at −0.95 eV.", "The remaining notes are on the crystal's structure and ground state.", "The crystal lies 8 meV per atom above another structure of this formula, one built by analogy with a form of ScFeSi, in space group Pnma.", "A non-collinear magnetic order, of which none was calculated, is likely to be lower.", "In its magnetic order, a distortion strains the crystal by up to 0.3% and shifts atoms by up to 0.02 Å, which is averaged out in the structure that is given."]}, "run_times": {"this_property": ["Our DFT code, r²SCAN single point with density of states (18 atoms, 162 k-points, 1,020-point k-mesh for the density of states, spin-polarised): 4.0 min on 16 vCPUs (AMD EPYC)."]}}